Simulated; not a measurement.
{"formula": "LiCdScCl6", "space_group": "P-31c", "property": "relaxed structure and formation energy", "method": {"name": "r²SCAN", "program": "dft", "known_error": "On oxides and halides in our tests, it missed measured formation enthalpies by 0.07 eV per atom and volumes by 1% on average. Its competing phases and elements may have used any of our builds. Put on one zero, their energies agreed within 0.13 meV per atom in nine of ten, but about one magnetic run in fifty ended in another state."}, "notes": ["A learned potential took the relaxation's first steps, and DFT finished it. No distortion of lower symmetry was looked for, except any that an order of spins or orbitals brings, so the crystal may be unstable against one.", "The hull is built from a list of measured and predicted phases of these elements, in the same method. Most of those were relaxed by a learned potential and then loosely by DFT, which in a few left the potential's cell as it was.", "In our tests the cohesive energies of 22 transition metals missed by 0.4 eV per atom on average, and a compound carries its elements' errors in proportion.", "The formation energy is relative to bcc Li, hcp Cd, hcp Sc (ferromagnetic in r²SCAN, unlike the real metal; the moments lower that metal by about 40 meV per Sc atom) and Cl₂ molecules.", "Our list of phases has no other structure of this formula, so none was compared.", "The gap of a halide in r²SCAN is typically 25 to 35% too narrow, by our tests."], "values": {"formation_energy_eV_per_atom": -1.984, "energy_above_hull_meV_per_atom": 23, "cohesive_energy_eV_per_atom": 3.59, "band_gap_eV": 4.1, "gap_is_direct": false, "least_direct_gap_eV": 4.12, "density_g_per_cm3": 2.97, "volume_Å3_per_atom": 23.42, "magnetic_order": "none", "dimensions_of_bonding": 3, "is_polar": false, "nearest_neighbours_Å": {"Sc–Cl": 2.5, "Cd–Cl": 2.63, "Li–Cl": 2.66}, "neighbours": {"Li": "6 Cl at 2.66 Å [LiCl₆ octahedron]", "Cd": "6 Cl at 2.63 Å [CdCl₆ octahedron, angles 84 to 93°]", "Sc": "6 Cl at 2.50 Å [ScCl₆ octahedron]", "Cl": "1 Sc at 2.50 Å, 1 Cd at 2.63 Å and 1 Li at 2.66 Å"}, "shortest_distances_of_other_pairs_Å": {"Cd–Sc": 3.73}, "lowest_mixture_of_other_formulas": [{"formula": "ScCl3", "space_group": "R-3", "share_of_atoms": 0.444, "formation_energy_eV_per_atom": -2.446, "structure_is_from": "the Materials Project"}, {"formula": "Li2CdCl4", "space_group": "Imma", "share_of_atoms": 0.389, "formation_energy_eV_per_atom": -1.774, "structure_is_from": "the Materials Project"}, {"formula": "CdCl2", "space_group": "R-3m", "share_of_atoms": 0.167, "formation_energy_eV_per_atom": -1.378, "structure_is_from": "the Materials Project"}], "energy_above_that_mixture_meV_per_atom": 23}, "structure": {"cell": {"a": 6.456, "c": 11.679}, "sites": [["Li", "2b", 0, 0, 0], ["Cd", "2c", "1/3", "2/3", 0.25], ["Sc", "2d", "2/3", "1/3", 0.25], ["Cl", "12i", 0.0164, 0.35, 0.627]], "relaxed_in": "r²SCAN", "before_relaxation": {"source": "a calculated one from the Alexandria database", "space_group": "P-31c", "cell": {"a": 6.53, "c": 11.805}, "sites": [["Li", "2b", 0, 0, 0], ["Cd", "2c", "1/3", "2/3", 0.25], ["Sc", "2d", "2/3", "1/3", 0.25], ["Cl", "12i", 0.0183, 0.352, 0.6278]]}}, "notes_on_the_results": {"notes": ["Through its 6 Cl, Li shares corners with 6 Cd and 6 Sc. Through its 6 Cl, Cd shares edges with 3 Sc, and corners with 6 Li. Through its 6 Cl, Sc shares edges with 3 Cd, and corners with 6 Li.", "No moments survive from a start with parallel spins.", "The band gap is indirect, from Γ to M. The least direct gap lies at Γ."]}, "run_times": {"relaxation_and_ground_state": ["The learned potential PET-MAD, first guess at the structure, which DFT may not use (18 atoms): 19 s on 4 vCPUs (AMD EPYC).", "r²SCAN single point, 2 runs (18 atoms): 20 s (32 k-points, spin-polarised) and 26 s (144 k-points) on 4 vCPUs (Intel Xeon).", "r²SCAN relaxation (18 atoms, 32 k-points, 4 steps): 18 s on 4 vCPUs (Intel Xeon).", "r²SCAN single point with band energies (18 atoms, 32 k-points, bands at 38 k-points): 9 s on 16 vCPUs (Intel Xeon).", "r²SCAN single point with band energies (18 atoms, 32 k-points, bands at 21 k-points): 20 s on 4 vCPUs (Intel Xeon).", "Together these used 9.3 vCPU-minutes."]}}